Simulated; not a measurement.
{"formula": "ScAu5", "space_group": "C2/m", "property": "orbital make-up of the electronic states", "method": {"name": "r²SCAN, with Löwdin's projections of the states", "program": "our DFT code", "known_error": "In our tests on 61 crystals, our DFT code and VASP agreed within 0.05 eV on a centre and 1 point on a share nine times in ten, but another choice of orbitals often changes a share by 10 to 60% of itself, and typically moves a centre by 0.1 eV, or by 0.3 for an early metal's d and 0.7 for a metal's p."}, "notes": ["Our DFT code projects the states on free atoms' orbitals, made orthogonal by Löwdin's method, and our own script averages over energy, so counts and shares are approximate.", "A shell's centre is the mean energy of the middle 80% of its filled states, over all its element's atoms, and its marks are the means around their 10% and 90% points. Its count includes its share of the bonds, so a formally empty shell has one too.", "Energies are from the Fermi level, and states are counted down to −12 eV, or −17 for Sc 3d. A shell may have gaps between its marks, so its centre is a mean and needn't be a level. Weight in a distant band can pull a mark far out, and the centre too.", "Densities of states are of both spins, and are converged to about 5%, except beside narrow peaks and in dips. Those at the Fermi level are averaged over about 0.1 eV, so beside a steep edge they take in its tail.", "The d shell of Sc is wide enough to take in part of the neighbours' states, so its weight in the filled states and at the Fermi level can be too high.", "These states are calculated without spin–orbit coupling, which would split Au 5d."], "caution": "Some of these results are doubtful; see the notes after them.", "values": {"filled_shells": {"Sc 3d": {"electrons_per_atom": 1.8, "centre_eV": -3.1, "lower_mark_eV": -6.5, "upper_mark_eV": -0.3}, "Au 5d": {"electrons_per_atom": 9.7, "centre_eV": -4.66, "lower_mark_eV": -6.4, "upper_mark_eV": -2.8}}, "states_at_the_fermi_level_per_eV_per_atom": 0.38, "mean_states_per_eV_per_atom_in_ranges_from_the_fermi_level": {"−1.5 to 0 eV": 0.33, "−0.3 to 0 eV": 0.36, "0 to 0.3 eV": 0.41, "0 to 1.5 eV": 0.49}, "shares_at_the_fermi_level_percent": {"Sc 3d": 32, "Au 5d": 20, "the rest": 48}, "states_at_the_fermi_level_per_eV_per_atom_of_its_element": {"Sc 3d": 0.73, "Au 5d": 0.091}}, "structure": {"cell": {"a": 9.285, "b": 4.053, "c": 5.957, "beta": 106.91}, "sites": [["Sc", "2a", 0, 0, 0], ["Au", "2c", 0, 0, 0.5], ["Au", "4i", 0.3322, 0, 0.1646], ["Au", "4i", 0.3402, 0, 0.6717]], "relaxed_in": "r²SCAN", "starting_structure": "a calculated one from the Alexandria database"}, "ground_state": {"method": "r²SCAN", "program": "our DFT code", "energy_above_hull_meV_per_atom": 63, "magnetic_order": "none"}, "notes_on_the_results": {"notes": ["Within 1.5 eV of the Fermi level the density of states, per eV and atom and averaged over about 0.1 eV, is highest (0.71) at +1.40 eV. Within 1.5 eV of the Fermi level it is lowest (0.23) at −1.20 eV.", "The rest of the states lies in shells that aren't named, such as most elements' outer s, or in no orbital, as between the atoms. At the Fermi level it is so large that the named shells are a poor description. Most metals' empty p shells aren't projected on, so their neighbours' counts and shares take in part of that weight."]}, "run_times": {"this_property": ["Our DFT code, r²SCAN single point with density of states (6 atoms, 600 k-points, 3,888-point k-mesh for the density of states): 35 s on 16 vCPUs (AMD EPYC)."]}}